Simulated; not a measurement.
{"formula": "WTe2", "space_group": "Pmn2_1", "property": "the optical frequencies, with the atoms that move in each", "method": {"name": "lattice dynamics at Γ, starting from the crystal as relaxed in B3LYP", "program": "our DFT code", "as_run": ["Our DFT code calculated the vibrations at Γ by perturbation theory in B3LYP, for the relaxed crystal. The force constants come from a coarser k-mesh than usual, on which soft polar vibrations come out too soft."], "in_general": "The harmonic frequencies at the zone centre of the primitive cell are calculated in the ground state's own method and magnetic order, for a metal or an insulator. They leave out the longitudinal shift, anharmonicity and the rest of the zone, so they can't show that a crystal is stable. Against 15 or more crystals' measurements, r²SCAN's and HSE06's highest frequency was typically 2 or 3% off, more if soft. Our DFT code gives the force constants, or VASP the forces on displaced atoms, from which our own scripts take them. The scripts impose the crystal's symmetry and the acoustic sum rule, and find the modes."}, "caution": "Some of these results are doubtful; see the notes after them.", "values": {"lowest_optical_vibration_at_Γ_in_cm⁻¹": null, "highest_vibration_at_Γ_without_the_longitudinal_shift_in_cm⁻¹": null}, "structure": {"cell": {"a": 3.574, "b": 6.378, "c": 25.727}, "sites": [["W", "2a", 0, 0.0573, 0], ["W", "2a", 0, 0.5872, 0.4921], ["Te", "2a", 0, 0.1899, 0.439], ["Te", "2a", 0, 0.3176, 0.9156], ["Te", "2a", 0, 0.66, 0.053], ["Te", "2a", 0, 0.8474, 0.5765]], "relaxed_in": "B3LYP", "starting_structure": "a calculated one from the Materials Project"}, "notes_on_the_results": {"notes": ["Our DFT code calculated the vibrations at Γ by perturbation theory in B3LYP, for the relaxed crystal. The force constants come from a coarser k-mesh than usual, on which soft polar vibrations come out too soft.", "This tool's values are printed only as calculated, and are too unsure to count as results. It has a soft vibration that may be polar, which may need a finer k-mesh than is used for a cell of this size.", "Optical vibrations at Γ in cm⁻¹, each with the element that has the largest share of its kinetic energy: 0 (58% Te), 0 (58% Te), 1 (58% Te), 82 (×2, 55% Te), 86 (85% Te), 86 (85% Te), 107 (×2, 100% Te), 111 (×2, 91% Te), 118 (81% Te), 118 (81% Te), 124 (94% Te), 124 (94% Te), 133 (81% Te), 133 (81% Te), 136 (95% Te), 136 (95% Te), 152 (×2, 55% W), 153 (×2, 51% Te), 160 (84% Te), 160 (84% Te), 167 (61% Te), 167 (61% Te), 209 (69% W), 209 (69% W), 213 (75% W), 213 (75% W), 238 (52% W), 238 (52% W).", "The lowest frequency is too near zero to tell whether the crystal would distort, since for such a vibration a real one under 20 cm⁻¹ can't be told from an imaginary one.", "With an imaginary vibration, no element's frequency in step with its copies is given, nor the root mean square of all."], "on_the_method": {"caveats": ["Its layers, chains or molecules are all but unbound in this functional, so its volume probably depends on where the relaxation stopped."]}}, "run_times": {"this_calculation": ["Our DFT code, B3LYP DFPT Γ-point phonons with their ground state (12 atoms, 15 k-points, cell with vacuum): 23 min on 32 vCPUs (AMD EPYC)."]}}